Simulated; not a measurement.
{"formula": "Mg3Rh3Ge", "space_group": "R-3m", "property": "electric field gradients and quadrupole couplings", "method": {"name": "r²SCAN", "program": "dft", "known_error": "In our tests on 74 crystals, 83 quadrupole couplings of various elements lay typically 10% from the measured ones, and within 25% four times in five, though small ones can be far off."}, "notes": ["The gradients are for atoms at rest. Vzz is the tensor's principal value of largest size. A coupling is the size of eQVzz/h, for the isotope's tabulated quadrupole moment Q (Stone, IAEA, INDC(NDS)-0833, 2021)."], "caution": "Some of these results are doubtful; see the notes after them.", "values": {"sites": {"Mg": {"Vzz_1e21_V_per_m2": 2.5, "asymmetry": 0.42, "Vzz_axis": "at 70° to its shortest bond (to Rh)", "isotope": "25Mg", "quadrupole_coupling_size_MHz": 12.0, "highest_NQR_line_MHz": 3.49}, "Rh": {"Vzz_1e21_V_per_m2": 4.59, "asymmetry": 0.52}, "Ge": {"Vzz_1e21_V_per_m2": 7.38, "asymmetry": 0.0, "isotope": "73Ge", "quadrupole_coupling_size_MHz": 35.0, "highest_NQR_line_MHz": 5.83}}}, "structure": {"cell": {"a": 8.457, "c": 5.41}, "sites": [["Mg", "9d", 0.5, 0, 0.5], ["Rh", "9e", 0.5, 0, 0], ["Ge", "3b", 0, 0, 0.5]], "relaxed_in": "r²SCAN", "starting_structure": "a calculated one from the Alexandria database"}, "ground_state": {"method": "r²SCAN", "program": "dft", "energy_above_hull_meV_per_atom": 22, "magnetic_order": "none"}, "notes_on_the_results": {"notes": ["At Rh and Ge, a coarser mesh of k-points may change the gradient by up to a quarter, or by 0.04 × 10²¹ V/m² where it is small."]}, "run_times": {"this_property": ["r²SCAN single point with electric field gradients (7 atoms, 16×16×16 k-mesh): 13 s on 16 vCPUs (AMD EPYC).", "r²SCAN single point with electric field gradients (7 atoms, 12×12×12 k-mesh): 19 s on 4 vCPUs (AMD EPYC).", "Together these used 4.7 vCPU-minutes."]}}